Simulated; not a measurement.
{"formula": "RbMnPuBr6", "space_group": "P-31c", "property": "magnetic ordering temperature, exchange couplings and magnons", "method": {"name": "r²SCAN+U (U = 1.7 eV on Mn and 1 eV on Pu) fit to collinear orders' energies, with a classical Monte Carlo", "program": "The DFT code and UppASD 6.0.2", "known_error": "On oxides and fluorides with a U it was mostly too low, and came within a quarter of the measured ordering temperature for 7 of 9 in our first test but only 1 of 11 in a second, where it gave 0.1 to 2 times the measured one, and it was far too high for a ferromagnetic iodide."}, "notes": ["The couplings are from the energies of collinear orders, with the relaxed crystal held. 10 runs were made, in cells of up to 36 atoms. The k-meshes have 8 to 32 points. The order's distortion, which is averaged out of the structure, is left out of these runs too. It lowers the calculated order, so the model can understate that order's stability and its ordering temperature.", "The Curie–Weiss temperature is much rougher than an ordering temperature, and can have the wrong sign where couplings compete.", "With the same couplings, quantum spins S would have mean-field and Curie–Weiss temperatures (S + 1)/S times as large as these classical ones.", "With a U the couplings and magnons may still be too strong. Classical spins order too low, which can hide that in the temperature.", "The remaining notes are on the crystal's structure and ground state.", "In our tests on five chlorides and bromides, the gap in r²SCAN with a U was up to 1.5 eV too narrow.", "With spin–orbit coupling a gap in r²SCAN+U is usually too narrow, so it needn't be nearer the real one than the gap without.", "r²SCAN+U can choose the wrong magnetic order, or give one to a crystal that really has none."], "caution": "Some of these results are doubtful; see the notes after them.", "structure": {"cell": {"a": 7.265, "c": 15.044}, "sites": [["Rb", "2b", 0, 0, 0], ["Mn", "2c", "1/3", "2/3", 0.25], ["Pu", "2d", "2/3", "1/3", 0.25], ["Br", "12i", 0.0184, 0.3776, 0.1441]], "relaxed_in": "r²SCAN+U (U = 1.7 eV on Mn and 1 eV on Pu)", "starting_structure": "a calculated one from the Alexandria database"}, "values": {"neel_temperature_K": null}, "ground_state": {"method": "r²SCAN+U", "program": "dft", "energy_above_hull_meV_per_atom": 20, "magnetic_order": "antiferromagnetic"}, "notes_on_the_results": {"notes": ["Because of the f moments of Pu, none of the figures below is given as a value.", "They are fitted to E = −Σ J e·e over pairs of unit vectors, so a positive J favours parallel spins. There are 5 couplings, out to 8.4 Å, which take in those of longer bonds. Of the couplings, 2 are too small to tell from none, and taken as none. The fit misses the energies by 0.02 meV per spin, where those energies span 1.3 meV per spin. The spins are Mn 5.0 and Pu 5.0 μB, by the orders' net moments. Spin–orbit coupling is left out, and the functional describes the f moments of Pu badly, so what follows may be far from the truth.", "The chief couplings in meV, each with the first atom's number of such neighbours and how their spins lie: Mn–Pu −0.46 (3 at 4.19 Å, opposed), +0.03 (3 at 8.39 Å, opposed); Mn–Mn −0.02 (6 at 7.27 Å, parallel).", "All of one atom's couplings add up to: Mn +1.17, Pu +1.31 meV. In such a sum each counts as positive where it favours this order. In the model, parallel spins lie 1.3 meV per spin above this order, with the structure held.", "In the model this order is stable against every small turn, so no spiral, canting or other order lies lower.", "In a classical Monte Carlo (UppASD) it orders at 1.4 K, against 4.8 K in mean field. In one direction its order has next to no stiffness, since its layers or chains are hardly coupled or since couplings cancel, and a lone layer or chain of such spins never quite orders. So the Monte Carlo's figure is only an estimate: the temperature at which the order spreads across the finite sample that was simulated, or across one of its layers. Whether and where the real crystal orders would depend on its anisotropy and on quantum fluctuations, which are left out. The Curie–Weiss temperature is −5.3 K for these classical spins.", "Magnons, by UppASD's linear spin-wave theory without anisotropy: their band is 0.52 meV wide, and long waves travel at 0.19 km/s in the fastest direction. The long waves' speed in the slowest direction couldn't be settled.", "The remaining notes are on the crystal's structure and ground state.", "The ground state's moments on plutonium are the spins alone, without the orbital moments that spin–orbit coupling brings. The real moments on plutonium, and their order, may be quite different, or they may vanish.", "An order of the f orbitals shifts atoms by up to 0.02 Å, which is averaged out in the structure that is given."]}, "run_times": {"this_property": ["r²SCAN+U single point, 4 runs (18 atoms, 32 k-points, spin-polarised): 2.7 to 4.4 min each on 4 vCPUs (Intel Xeon), summing to 14 min.", "r²SCAN+U single point, 6 runs (36 atoms, 8 k-points, spin-polarised): 42 s to 3.0 min each on 16 vCPUs, summing to 10 min.", "UppASD, classical Heisenberg Monte Carlo temperature scan with the model's ground state and spin waves (4 spins and 18 couplings per cell, supercells of some thousands of spins): 74 s on 16 vCPUs (AMD EPYC).", "Together these used 4.1 vCPU-hours."]}}